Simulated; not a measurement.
{"fragment": "CH3CH2C(O)CCHCCHCH", "formula": "C8H8O", "face": "Mo(110)", "about": "Part of a network of reactions for the thermal atomic layer deposition of Mo on itself. The slab was cut from the crystal at rev-vdW-DF2's lattice (a = 3.149 Å), and is 6.7 Å thick, with its lowest 50% of atoms held. In rev-vdW-DF2's tests of this slab with Cl, CO and an adatom, a finer k-mesh than the energies' moved an energy of adsorption by up to 0.03 eV (1.5%), a wider cell (where the site was the same) by 0.02 eV (0.8%), and more held layers by 0.02 eV (0.9%), where the percentages are of those energies' mean size. ", "method": "Plane-wave PAW DFT. rev-vdW-DF2 made the structures and vibrations, from starts that learned potentials proposed, and r²SCAN+rVV10, optB88-vdW and RPBE are single points on those structures. optB88-vdW is close kin to rev-vdW-DF2, so their agreement shows little, and RPBE has no dispersion, so it binds large fragments too weakly. A star marks what is adsorbed. Each fragment is alone in its cell on a clean face, where a film that grows is crowded and rough. Energies are electronic, with no zero-point energy unless they say so. The slab is Mo64, with its lowest 32 atoms held, in a cell of 1.12 nm² by 25 Å, with a dipole correction. Its k-mesh is 2×2 shifted for structures and 3×3 for energies, which are extrapolated from a Gaussian smearing of 0.2 eV. Each energy had a search for lower electronic states. rev-vdW-DF2's also tested for a magnet, and the other methods have spin only where it found one. Free molecules and solids were relaxed in rev-vdW-DF2 too, in cells and meshes of their own, and each method has one cutoff for them and the slab. Atoms count as bonded within 1.22 times the sum of their covalent radii plus 0.1 Å, and hollows of different stacking aren't told apart. Wavenumbers are with the slab held still, so by the reduced mass the stretch of a bond to one of its atoms is too low, by up to about half where that atom is much the lighter.", "search": "The learned potential PET-MAD relaxed 112 starts, which were made by docking it at random sites. It then tried 96 changes to the lowest. Another learned potential relaxed 144 more starts. DFT relaxed 5 of the proposed structures.", "known_errors": ["Against 9 binding energies of H, O and small molecules on Ru, Rh and Ir, derived from measurements, the mean absolute error was 0.33 eV (29% of the mean size) in rev-vdW-DF2, 0.49 (43%) in r²SCAN+rVV10, 0.33 (29%) in optB88-vdW and 0.29 (25%) in RPBE. In rev-vdW-DF2, all of them were too strong. RPBE's error is mostly that of NH₃ and two alkanes, which it binds too weakly or not at all. In rev-vdW-DF2, 7 differences between them of over 0.2 eV (0.61 on average) were 25% off, and 100% had the right sign. So rev-vdW-DF2 missed our pass mark (0.2 eV and 25%, with differences under 50% off and 85% right in sign). Trends between faces are barely tested. No measured case had a halogen, a precursor or a large ligand, or was on Mo or a compound.", "A random 75 early fragments were searched again, about three times as hard and from another seed. In rev-vdW-DF2 that found a state over 0.1 eV lower (3% of a mean formation energy) in 6 of them, by at most 0.8 eV. The larger ones among them had had about 50 to 65 starts on PET-MAD, where later ones have 112."], "first_starts_that_became_something_else_on_PET-MAD": {"cyclo[C(C(CH2CH3)(O))CHCCHCH]*": 2, "CH3CH2CCCHCCHCH* + O*": 2, "CH3CH2C(O)CCCCHCH* + H*": 1, "CH3CH2C(O)CCHCCCH* + H*": 1, "others": 1}, "formation_energy_eV": {"reaction": "8 CH4(g) + H2O(g) → CH3CH2C(O)CCHCCHCH* + 13 H2(g)", "rev-vdW-DF2": 4.8, "r²SCAN+rVV10": 5.49, "optB88-vdW": 4.89, "RPBE": 7.93, "range": "3.13 eV, 54% of their mean size (0.69 eV without RPBE)", "signs": "agree"}, "in_rev-vdW-DF2": {"bonded": "C to 3 Mo (×3); C to 2 Mo (×2); C to 1 Mo; O to 2 Mo", "bonds_to_the_slab_Å": {"C1–Mo(s)": [2.17, 2.18, 2.39], "C3–Mo(s)": [2.44, 2.54, 2.62], "C5–Mo(s)": [2.14, 2.19, 2.58], "C6–Mo(s)": [2.49, 2.58], "C8–Mo(s)": [2.19, 2.19], "C9–Mo(s)": [2.46], "O10–Mo(s)": [2.13, 2.16]}, "own_bonds_Å": {"C1–C3": 1.48, "C3–C5": 1.46, "C5–C6": 1.45, "C6–C8": 1.46, "C8–C9": 1.42, "C9–O10": 1.4, "C9–C11": 1.51, "C11–C14": 1.54}, "bader_charge_e": -2.65, "bader_charges_e": {"C1": -0.7, "C3": -0.19, "C5": -0.55, "C6": -0.18, "C8": -0.48, "C9": 0.34, "O10": -1.1, "C11": 0.07, "C14": 0.03}, "work_function_eV": {"clean": 4.84, "with_it": 4.23}, "d_band_centre_of_the_bonded_atoms_when_clean_eV": -0.21, "largest_move_of_a_slab_atom_Å": 0.16, "wavenumbers_cm-1": "58 68 132 178 185 232 241 254 282 285 331 382 395 446 469 485 515 554 578 596 630 756 770 798 810 921 944 1009 1036 1065 1074 1106 1143 1163 1230 1268 1284 1297 1354 1380 1424 1444 1453 2888 2932 2941 2946 2948 2979 3016 3019", "poses_and_their_eV_above_it_on_the_structures_mesh": [["C to 3 Mo (×3); C to 2 Mo (×2); C to 1 Mo; O to 2 Mo", 0.0], ["C to 3 Mo (×2); C to 1 Mo (×3); C to 2 Mo; O to 2 Mo", 0.03], ["C to 3 Mo; C to 1 Mo (×2); C to 2 Mo (×3); O to 2 Mo", 0.07]], "structure_Å": "C1 0.00 0.00 1.53; H2 0.68 -0.29 2.36; C3 -1.21 0.73 1.96; H4 -1.14 1.34 2.87; C5 -2.52 0.21 1.59; C6 -3.72 0.90 2.01; H7 -3.62 1.64 2.83; C8 -5.02 0.32 1.69; C9 -6.22 0.95 2.10; O10 -7.41 0.33 1.71; C11 -6.38 1.82 3.32; H12 -7.29 2.44 3.19; H13 -5.53 2.52 3.39; C14 -6.49 0.97 4.59; H15 -7.34 0.28 4.52; H16 -6.64 1.61 5.47; H17 -5.58 0.38 4.74; Mo(s) -1.57 -1.06 0.07; Mo(s) 1.16 -1.04 0.00; Mo(s) 0.27 1.60 0.08; Mo(s) -2.41 1.70 0.06; Mo(s) -4.26 -0.99 0.11; Mo(s) -5.16 1.74 0.03; Mo(s) -6.95 -1.00 0.07; Mo(s) -7.92 1.62 0.10"}, "run_times": ["a search for a fragment's poses with the learned potential PET-MAD (81 atoms): 503 s on 16 vCPUs (AMD EPYC).", "relaxations with a learned potential, and not DFT (81 atoms): 22 s on one shared H100.", "rev-vdW-DF2 relaxation of a slab, 6 runs (64 to 81 atoms): 29 to 152 s each on 16 vCPUs (AMD EPYC).", "rev-vdW-DF2 single point on a slab, with a search for lower electronic states, 3 runs (64 to 81 atoms): 20 to 324 s each on 16 vCPUs (AMD EPYC).", "r²SCAN+rVV10 single point on a slab, with a search for lower electronic states, 2 runs (64 to 81 atoms): 166 to 190 s each on 16 vCPUs (AMD EPYC).", "optB88-vdW single point on a slab, with a search for lower electronic states, 2 runs (64 to 81 atoms): 41 to 74 s each on 16 vCPUs (AMD EPYC).", "RPBE single point on a slab, with a search for lower electronic states, 2 runs (64 to 81 atoms): 45 to 55 s each on 16 vCPUs (AMD EPYC).", "rev-vdW-DF2 force constants of an adsorbate by finite differences in the DFT code, 3 runs (81 atoms): 518 to 806 s each on 16 vCPUs (AMD EPYC)."]}